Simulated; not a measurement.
{"material": "amorphous Ta₀.₈Al₀.₂O₂.₃ on GaN", "family": "amorphous insulators on GaN and silicon carbide", "design": {"channel": "GaN", "host": "Ta", "guest": "Al", "share": 0.2, "nitrogen": 0}, "what": "one cell of amorphous Ta₀.₈Al₀.₂O₂.₃", "formula": "Al6Ta24O69", "method": "Quenched from the melt with the learned potential PET-MAD, which also gave the vibrations, and relaxed with its cell in r²SCAN (our DFT code). The gap with vibrations is from one snapshot, so its difference from the gap at rest is noisy. A gap is at Γ. It passes over one filled level for every 20 anions, and up to as many empty ones that are spread over fewer than ten atoms. The optical permittivity is from r²SCAN in VASP.", "check_against_measurements": {"summary": "Barriers for holes were compared with 18 photoemission values from three groups, mostly of simple oxides on GaN. A change of insulator within one group's values was 0.63 eV off, against 1.03 eV for predicting no change, but among the metal oxides alone it was hardly better than predicting no change. Barriers for electrons failed the same check (1.6 eV off, no better than no change), and oxynitrides, the interface's own dipole and the other properties are unchecked.", "properties": {"barrier for holes": {"bar": "missed, with an error in a change of 0.63 eV, where 0.5 was allowed and predicting no change gives 1.03", "least_change_taken_as_resolved": "0.65 eV"}}, "failed": {"barrier for electrons": "an error in a change of 1.63 eV, against a bar of 0.50 and 1.60 for predicting no change"}}, "known_limit": "Against 12 measured cases on GaN and SiC, ten of this method's conduction edges were within about 0.8 eV, as often high as low. MgO's was about 3 eV too low, and that of an oxide of Al and Ti 1.5 eV too high. So a change in the barrier for electrons between insulators was no better than predicting none.", "caveats": ["By our own rule, a cell is partly crystallised if its cations' strongest Bragg peak is over half a perfect crystal's. Glassy ones have 0.15 to 0.4 of it, and some lie between.", "The hybrid's gaps of these glasses can miss those of real films by about 2 eV either way. Silica's is 9.9 eV against a measured 8.9 (Afanas'ev and Stesmans, 2000), and MgO's barriers on GaN are 2.3 eV for holes and 0.1 for electrons, against a measured 1.2 and 2.8 (Supardan and colleagues, 2019)."], "quench_ps": 13.8, "partly_crystallised": false, "density_g_cm3": 6.097, "optical_permittivity_zz": 3.512, "gap_ev": {"r2scan": 3.821, "hse06": 4.899, "dielectric_dependent_pbe0": 5.995, "dielectric_dependent_pbe0_with_vibrations": 5.499}, "cations": {"Al": {"anions_around": 4.167, "median_bond_angstrom": 1.77}, "Ta": {"anions_around": 5.625, "median_bond_angstrom": 1.959}}, "largest_force_left_ev_angstrom": 0.04, "structure_from_learned_potential": {"lattice_angstrom": [[11.51, 0.0, 0.0], [0.0, 11.51, 0.0], [0.0, 0.0, 11.51]], "sites_fractional": [["O", 0.5297, 0.4207, 0.5476], ["O", 0.69, 0.7936, 0.6238], ["O", 0.082, 0.3165, 0.6377], ["Al", 0.399, 0.4402, 0.952], ["Al", 0.4278, 0.3681, 0.6623], ["O", 0.0764, 0.9948, 0.4441], ["Ta", 0.6841, 0.12, 0.3847], ["Ta", 0.5541, 0.4109, 0.3768], ["O", 0.1561, 0.5158, 0.8437], ["O", 0.6452, 0.466, 0.2451], ["Ta", 0.5102, 0.9519, 0.2219], ["O", 0.3071, 0.6973, 0.7665], ["O", 0.3764, 0.4624, 0.7961], ["Ta", 0.9344, 0.0733, 0.9384], ["O", 0.8509, 0.4994, 0.1306], ["O", 0.8955, 0.7035, 0.7335], ["O", 0.5508, 0.9711, 0.055], ["O", 0.9615, 0.7711, 0.0547], ["O", 0.1859, 0.836, 0.1562], ["O", 0.5702, 0.3681, 0.7342], ["Ta", 0.8521, 0.6482, 0.0476], ["Ta", 0.0023, 0.5839, 0.7919], ["O", 0.4264, 0.5449, 0.0685], ["O", 0.9322, 0.1296, 0.6196], ["O", 0.6884, 0.2838, 0.4193], ["O", 0.517, 0.3456, 0.9534], ["O", 0.1566, 0.4888, 0.4199], ["O", 0.2516, 0.8135, 0.413], ["Ta", 0.3974, 0.1433, 0.4715], ["O", 0.7018, 0.8515, 0.8558], ["Ta", 0.6754, 0.8165, 0.4609], ["O", 0.2867, 0.417, 0.6069], ["Al", 0.8759, 0.3106, 0.3979], ["O", 0.4094, 0.0379, 0.3071], ["Al", 0.1694, 0.7649, 0.2904], ["Ta", 0.6942, 0.4167, 0.6085], ["Ta", 0.9337, 0.2854, 0.6959], ["O", 0.9162, 0.8821, 0.5805], ["O", 0.4409, 0.7584, 0.9934], ["Ta", 0.3921, 0.8079, 0.8512], ["O", 0.4871, 0.9376, 0.8163], ["O", 0.9211, 0.1631, 0.0756], ["Ta", 0.639, 0.2904, 0.8659], ["Ta", 0.1312, 0.4816, 0.0271], ["Ta", 0.6206, 0.9816, 0.9109], ["Ta", 0.1585, 0.3434, 0.4884], ["O", 0.435, 0.8032, 0.2083], ["O", 0.4531, 0.5439, 0.3658], ["O", 0.6006, 0.136, 0.8496], ["O", 0.9311, 0.4431, 0.764], ["O", 0.4693, 0.2776, 0.3595], ["O", 0.7776, 0.0373, 0.9486], ["O", 0.7565, 0.3199, 0.9791], ["O", 0.0284, 0.2938, 0.4103], ["O", 0.0232, 0.3577, 0.0264], ["O", 0.9573, 0.2024, 0.8398], ["Ta", 0.3541, 0.678, 0.1151], ["Al", 0.0554, 0.5466, 0.3223], ["O", 0.5349, 0.7031, 0.7883], ["O", 0.8415, 0.3053, 0.2457], ["Ta", 0.6903, 0.7082, 0.7674], ["O", 0.058, 0.9807, 0.0022], ["O", 0.1004, 0.598, 0.6557], ["O", 0.9837, 0.5698, 0.9617], ["O", 0.2567, 0.8747, 0.9178], ["O", 0.2608, 0.2337, 0.4298], ["O", 0.3151, 0.0181, 0.5297], ["O", 0.7596, 0.2997, 0.7322], ["O", 0.2838, 0.6536, 0.2704], ["O", 0.7554, 0.6412, 0.9193], ["O", 0.2659, 0.3965, 0.0105], ["O", 0.6994, 0.4973, 0.4513], ["O", 0.9583, 0.9666, 0.802], ["O", 0.6325, 0.0927, 0.2383], ["O", 0.1043, 0.5051, 0.1825], ["O", 0.6206, 0.8831, 0.3155], ["O", 0.7618, 0.7002, 0.4003], ["Ta", 0.0048, 0.8418, 0.7161], ["Ta", 0.7716, 0.5593, 0.2963], ["O", 0.0729, 0.7535, 0.8505], ["O", 0.7131, 0.5516, 0.6886], ["O", 0.5141, 0.7613, 0.466], ["O", 0.9107, 0.4913, 0.3527], ["Ta", 0.8768, 0.3227, 0.0929], ["O", 0.7614, 0.9695, 0.4546], ["Ta", 0.379, 0.6817, 0.4201], ["Ta", 0.9283, 0.0255, 0.4985], ["O", 0.4166, 0.2235, 0.6109], ["Al", 0.2001, 0.9247, 0.5085], ["O", 0.3254, 0.6308, 0.558], ["O", 0.5615, 0.0842, 0.4825], ["O", 0.7624, 0.6849, 0.1817], ["O", 0.2124, 0.6546, 0.0304], ["Ta", 0.2554, 0.5547, 0.7034], ["O", 0.0435, 0.6957, 0.3213], ["O", 0.1443, 0.8717, 0.641], ["O", 0.8574, 0.1455, 0.3989], ["Ta", 0.1173, 0.8287, 0.0065], ["O", 0.8514, 0.3546, 0.5521]]}, "structure_after_r2scan": {"lattice_angstrom": [[11.661, 0.156, 0.285], [0.156, 11.556, -0.193], [0.285, -0.193, 11.348]], "sites_fractional": [["O", 0.5268, 0.4369, 0.553], ["O", 0.6832, 0.7839, 0.6305], ["O", 0.0851, 0.3022, 0.63], ["Al", 0.397, 0.4471, 0.9401], ["Al", 0.4283, 0.3697, 0.6578], ["O", 0.0698, 0.9864, 0.4359], ["Ta", 0.6775, 0.1149, 0.3987], ["Ta", 0.5542, 0.4112, 0.3793], ["O", 0.1575, 0.5192, 0.833], ["O", 0.6501, 0.4546, 0.2465], ["Ta", 0.5164, 0.9376, 0.2267], ["O", 0.3257, 0.6968, 0.7625], ["O", 0.3812, 0.4665, 0.7847], ["Ta", 0.9328, 0.0721, 0.9423], ["O", 0.8522, 0.5014, 0.1297], ["O", 0.8943, 0.6984, 0.7326], ["O", 0.5633, 0.9576, 0.0625], ["O", 0.9647, 0.7688, 0.0679], ["O", 0.1967, 0.8309, 0.1516], ["O", 0.572, 0.3385, 0.7206], ["Ta", 0.8532, 0.6536, 0.0547], ["Ta", 0.0038, 0.5829, 0.7872], ["O", 0.4194, 0.5582, 0.0497], ["O", 0.9262, 0.1235, 0.6166], ["O", 0.671, 0.275, 0.4539], ["O", 0.5174, 0.3556, 0.9479], ["O", 0.1487, 0.4896, 0.4179], ["O", 0.2565, 0.8248, 0.4086], ["Ta", 0.3928, 0.144, 0.4643], ["O", 0.7142, 0.8562, 0.8461], ["Ta", 0.6669, 0.8152, 0.4687], ["O", 0.285, 0.4219, 0.5987], ["Al", 0.8909, 0.2887, 0.3974], ["O", 0.4116, 0.0341, 0.3057], ["Al", 0.1708, 0.7751, 0.294], ["Ta", 0.6925, 0.4039, 0.605], ["Ta", 0.937, 0.2802, 0.6952], ["O", 0.9124, 0.876, 0.5805], ["O", 0.4234, 0.7855, 0.0076], ["Ta", 0.3964, 0.813, 0.853], ["O", 0.4934, 0.9389, 0.8261], ["O", 0.926, 0.1687, 0.081], ["Ta", 0.6436, 0.2897, 0.8668], ["Ta", 0.1286, 0.4848, 0.0201], ["Ta", 0.6298, 0.9797, 0.9132], ["Ta", 0.1601, 0.3449, 0.48], ["O", 0.4367, 0.7894, 0.2303], ["O", 0.4571, 0.5474, 0.3596], ["O", 0.6139, 0.1345, 0.8558], ["O", 0.9402, 0.4424, 0.7536], ["O", 0.4763, 0.2773, 0.3583], ["O", 0.7807, 0.035, 0.9641], ["O", 0.7558, 0.3165, 0.986], ["O", 0.0389, 0.2856, 0.3999], ["O", 0.0206, 0.3618, 0.022], ["O", 0.9552, 0.198, 0.838], ["Ta", 0.3423, 0.6862, 0.1133], ["Al", 0.0579, 0.5624, 0.3246], ["O", 0.5434, 0.7038, 0.814], ["O", 0.8434, 0.3189, 0.2563], ["Ta", 0.6956, 0.6992, 0.7714], ["O", 0.0491, 0.9747, 0.0056], ["O", 0.1056, 0.6133, 0.6524], ["O", 0.9827, 0.5707, 0.9583], ["O", 0.2496, 0.8752, 0.9079], ["O", 0.2676, 0.241, 0.4106], ["O", 0.2965, 0.0347, 0.5279], ["O", 0.7672, 0.3087, 0.7396], ["O", 0.2774, 0.6521, 0.2699], ["O", 0.7592, 0.6517, 0.9275], ["O", 0.2654, 0.4013, 0.9999], ["O", 0.7027, 0.4872, 0.4512], ["O", 0.9546, 0.9638, 0.8013], ["O", 0.6344, 0.0863, 0.2509], ["O", 0.1018, 0.5158, 0.1782], ["O", 0.6279, 0.874, 0.3144], ["O", 0.7517, 0.6938, 0.4085], ["Ta", 0.0018, 0.8366, 0.7114], ["Ta", 0.774, 0.5514, 0.3003], ["O", 0.0665, 0.7556, 0.8502], ["O", 0.7089, 0.5418, 0.6936], ["O", 0.5089, 0.7686, 0.4724], ["O", 0.9171, 0.5131, 0.3528], ["Ta", 0.8761, 0.3272, 0.0942], ["O", 0.7544, 0.9668, 0.4645], ["Ta", 0.3832, 0.6908, 0.4077], ["Ta", 0.9209, 0.0151, 0.4956], ["O", 0.4075, 0.2285, 0.6035], ["Al", 0.1942, 0.9331, 0.5062], ["O", 0.3176, 0.6395, 0.544], ["O", 0.5487, 0.0691, 0.4865], ["O", 0.7595, 0.6828, 0.1922], ["O", 0.207, 0.6541, 0.0217], ["Ta", 0.2593, 0.564, 0.6923], ["O", 0.0477, 0.7112, 0.3332], ["O", 0.1395, 0.8743, 0.6371], ["O", 0.8539, 0.1361, 0.3951], ["Ta", 0.1162, 0.8245, 0.0032], ["O", 0.8551, 0.3423, 0.5479]]}, "run_times": ["r²SCAN and HSE06 on the channel's crystal in our DFT code (4 atoms): 11 s on 16 vCPUs (Intel Xeon).", "melt, quench and vibrations of the glass with PET-MAD, 6 runs (99 atoms): 953 to 1,958 s each on 4 vCPUs (AMD EPYC, Intel Xeon).", "r²SCAN relaxation of the glass in our DFT code, 6 runs (99 atoms): 158 to 726 s each on 16 vCPUs (AMD EPYC, Intel Xeon).", "levels of the glass in our DFT code, once with HSE06 and twice with dielectric-dependent PBE0, 6 runs (99 atoms): 234 to 569 s each on 16 vCPUs (AMD EPYC, Intel Xeon).", "melt and quench of the insulator on the channel with PET-MAD, 10 runs (276 atoms): 786 to 1,483 s each on 16 vCPUs (AMD EPYC, Intel Xeon).", "r²SCAN relaxation of the stack in our DFT code, 10 runs (366 atoms): 371 to 963 s each on 16 vCPUs (AMD EPYC, Intel Xeon)."]}